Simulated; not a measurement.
{"kind": "a ferroelectric domain wall in a random alloy", "material": "Hf₀.₇₅₀Ce₀.₂₅₀O₂", "phase": "the polar orthorhombic phase (Pca2₁), with its long axis a, its polar and spacer layers of oxygen stacked along b, and its polar axis c. Its non-polar parent is taken as the cubic fluorite", "condition": "on its own relaxed lattice", "wall": "180° wall on (010), with the tetragonal pattern kept and the polar layers in register", "domains": "B is A under the operation (−a,b,−c) about a cation's site of the cubic fluorite. The tetragonal pattern is the oxygen columns' alternating shift along a.", "route": "As the wall moves, each oxygen stays within its own tetrahedron of cations.", "method": "Plane-wave PAW DFT at 0 K, with no applied field and no zero-point energy, in the DFT code, whose builds are named with the runs below. The main method is r²SCAN+rVV10, on whose forces the structures were relaxed. The periodic cell has 216 sites and two walls, and is 46 Å long. It holds one random arrangement (number 1), with the guests spread evenly over the planes, and its lattice is the single domain's, relaxed in the host's shape. The wall's energy is the mean of four walls, from two cells in which the domains have changed places, so that the alloy's local preference for either domain cancels. One wall was then put at four places, 5.1 Å apart, which climbing elastic bands join. The learned potential PET-MAD proposed starts and steps. It relaxed 6 shaken copies of each single domain, 11 of each place of the wall and several starting paths for each band, and DFT tried the lowest. A copy of a single domain in which a row had reversed wasn't counted, though in a rich alloy one can be lower. Here no two distinct places were left, so no band was run. The values in r²SCAN, PBEsol, LDA and HSE06 are single points on the main method's structures, stretched as each one's lattice of the pure host is, which tend to agree better than separate relaxations would. At this wall the LDA can favour the form halfway through a step, where it usually has no point. So its barriers, which count from a band's ends, can lie far under its highest climbs, as they did by 21 to 69% in three alloys that are rich in Zr. In a rich alloy the pure host's stretch leaves the other methods under stress. The DFT code's energies are on a shifted 2×2×1 k-mesh, at a cutoff of 540 eV (510 in HSE06). Its search for lower electronic states was on for each of those points, which were closed shells, without spin.", "numerical_checks": "One arrangement in a small cell is only a sample. Along one series of AlScN the wall's energy strayed from a smooth trend by up to about 20%. Barriers hold only for the cell that is named, since in AlN eight lone defects' effects on one changed by 100% of their mean size, on average, in a cell of twice the area.", "series": ["The 180° wall on (010), with the tetragonal pattern kept and the polar layers in register, moving so that each oxygen stays within its own tetrahedron of cations, in HfO₂ alloyed with Ce, in arrangement 1, changing the share of its Hf that is replaced", "The 180° wall on (010), with the tetragonal pattern kept and the polar layers in register, moving so that each oxygen stays within its own tetrahedron of cations, in HfO₂ with about 25% of its Hf replaced, in arrangement 1, changing the guests"], "lab_check": "No measured wall energy, barrier or binding energy was found for HfO₂ or ZrO₂, so these values are unchecked. Of the first twelve 180° walls calculated in Hf₀.₅Zr₀.₅O₂, the main method's lowest is the one that is locally Pbca, which is the one that has been imaged (PMC8814215). That is a weak test, since earlier calculations agree. A preprint's line scans find more La at two of HfO₂'s walls than in the domains (arXiv:2603.15041), and our mark, set beforehand, was that La paired with a vacancy binds by over 0.05 eV at more than half of the walls. It does so at four of the six that were calculated, one of them by only 0.07 eV, and the other two give no binding, since the vacancy hops. That too is weak, as it tests only a sign, and our rule for telling a hop was settled after those runs.", "doubts": ["Some of these results are doubtful; see the notes after them."], "wall_energy_mJ_per_m2": {"r²SCAN+rVV10": 83, "r²SCAN": 77, "PBEsol": 71, "LDA": 61, "HSE06": 94}, "agreement": "The methods agree on the sign of the wall's energy, and span 35% of the largest value.", "frame": "The wall lies in the xy plane, with the domain A above it and B below, and a step moves it upwards, so that B grows. From the non-polar parent, A's cations are shifted against its anions towards +x, and B's towards −x, and at a 90° wall both towards +z as well. A row is a line of atoms along x.", "steps": [], "in_r²SCAN+rVV10": {"lattice_Å": {"a": 5.307, "b": 5.129, "c": 5.171}, "shift_between_the_domains_as_a_share_of_the_pure_host's": 0.833, "wall's_area_in_the_cell_Å2": 54.9, "pure_host's_wall_energy_mJ_per_m2": 420, "bonds_and_charges": {"about": "An ion's neighbours are the counter-ions within 1.27 times the mean of its three shortest bonds.", "in_a_single_domain": {"O": {"least_and_most_Bader_charge": [-1.39, -1.2]}, "Hf": {"ions_by_number_of_neighbours": {"7": 54}, "shortest_mean_longest_bond_Å": [1.989, 2.156, 2.407], "least_and_most_Bader_charge": [2.71, 2.74]}, "Ce": {"ions_by_number_of_neighbours": {"7": 12, "8": 6}, "shortest_mean_longest_bond_Å": [2.1, 2.311, 2.796], "least_and_most_Bader_charge": [2.4, 2.42]}}, "within_2.9_Å_of_the_walls": {"O": {"least_and_most_Bader_charge": [-1.39, -1.23]}, "Hf": {"ions_by_number_of_neighbours": {"7": 12, "8": 1}, "shortest_mean_longest_bond_Å": [1.992, 2.166, 2.522], "least_and_most_Bader_charge": [2.71, 2.76]}, "Ce": {"ions_by_number_of_neighbours": {"7": 1, "8": 2}, "shortest_mean_longest_bond_Å": [2.142, 2.33, 2.51], "least_and_most_Bader_charge": [2.41, 2.42]}}}}, "gap_on_the_k-mesh,_which_misses_Γ,_in_a_single_domain_and_with_the_walls_eV": {"r²SCAN+rVV10": [1.94, 1.81], "HSE06": [3.4, 3.2]}, "structure_in_r²SCAN+rVV10": {"about": "The atoms within 2.9 Å of the plane where the domains were joined, in Å.", "cell": [[5.171, 5.307, 0.0], [-5.171, 5.307, 0.0], [-0.481, -0.087, 46.241]], "atoms": ["O 1.247 1.416 -2.669", "O -1.181 6.415 -2.847", "O 1.641 4.123 -2.748", "O 4.471 3.668 -2.543", "O 1.446 6.943 -2.667", "O -1.358 0.873 -2.287", "O -3.288 4.323 -2.347", "O -0.903 3.481 -2.478", "Hf 0.263 -0.110 -1.365", "Ce 2.789 2.618 -1.344", "Ce 0.177 5.289 -1.322", "Hf -2.373 2.567 -1.285", "O 1.380 1.066 0.037", "O -1.116 6.776 0.034", "O 1.400 3.762 -0.045", "O 4.055 4.243 -0.085", "O 1.466 6.428 0.048", "O -1.251 1.541 0.239", "O -3.767 3.665 -0.063", "O -1.246 4.123 -0.020", "Hf 0.008 2.785 1.216", "Hf -2.615 5.106 1.184", "Hf 0.094 8.068 1.204", "Hf 2.745 5.210 1.193", "O 0.696 1.744 2.791", "O -1.738 6.199 2.629", "O 1.154 4.332 2.349", "O 3.681 3.541 2.242", "O 0.983 7.147 2.752", "O -4.211 4.489 2.300", "O -1.554 3.513 2.443"]}, "notes_on_the_results": {"doubts": ["As those two cells relaxed, 3 of their 36 rows moved by over a third of a reversal, so the walls aren't all flat.", "From 3 of its four places the wall slid to another, or rows away from it reversed, so no mean barrier is given."]}, "run_times": ["r²SCAN+rVV10 relaxation of the unit cell, with starts or steps proposed by the learned potential PET-MAD, and its Berry phases (12 atoms): 73 s on 8 vCPUs (AMD EPYC).", "r²SCAN+rVV10 relaxations and elastic bands of a clean wall in the DFT code, with starts or steps proposed by the learned potential PET-MAD (108 atoms): 2,751 s on 8 vCPUs (AMD EPYC).", "r²SCAN+rVV10 single points, with a search for lower electronic states (108 atoms): 905 s on 8 vCPUs (AMD EPYC).", "r²SCAN+rVV10 relaxations of the alloy's two single domains, in the DFT code, with starts or steps proposed by the learned potential PET-MAD (216 atoms): 1,164 s on 16 vCPUs (Intel Xeon).", "r²SCAN+rVV10 relaxations of the alloy with the wall at one place, in the DFT code, with starts or steps proposed by the learned potential PET-MAD, 5 runs (216 atoms): 568 to 925 s each on 16 vCPUs (AMD EPYC, Intel Xeon).", "r²SCAN+rVV10 single points, with a search for lower electronic states (216 atoms): 1,946 s on 16 vCPUs (AMD EPYC).", "r²SCAN relaxation of the unit cell, with starts or steps proposed by the learned potential PET-MAD, and its Berry phases (12 atoms): 61 s on 8 vCPUs (AMD EPYC).", "r²SCAN single points, with a search for lower electronic states (216 atoms): 1,511 s on 16 vCPUs (AMD EPYC).", "PBEsol relaxation of the unit cell, with starts or steps proposed by the learned potential PET-MAD, and its Berry phases (12 atoms): 63 s on 8 vCPUs (AMD EPYC).", "PBEsol single points, with a search for lower electronic states (216 atoms): 1,342 s on 16 vCPUs (AMD EPYC).", "LDA relaxation of the unit cell, with starts or steps proposed by the learned potential PET-MAD, and its Berry phases (12 atoms): 55 s on 8 vCPUs (AMD EPYC).", "LDA single points, with a search for lower electronic states (216 atoms): 1,361 s on 16 vCPUs (AMD EPYC).", "HSE06 relaxation of the unit cell, with starts or steps proposed by the learned potential PET-MAD (12 atoms): 63 s on 8 vCPUs (AMD EPYC).", "HSE06 single points, with a search for lower electronic states (216 atoms): 272 s on one H100."]}